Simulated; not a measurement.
{"formula": "Ho3GaO6", "space_group": "Cmc2_1", "property": "phonon spectrum", "method": {"name": "harmonic phonons by finite displacements in r²SCAN", "program": "Our DFT code for the forces and phonopy 4.13 for the interpolation, with our own scripts for the force constants and sums", "known_error": "In our tests of r²SCAN on insulators without moments, the highest optical frequency at Γ, without any longitudinal shift, was typically 1.3% from the measured one (91 crystals) and the entropy at 298 K 1.2% (62), with nine in ten within about 6 and 4%, but one soft polar mode was 30% too low."}, "notes": ["The force constants are from frozen waves at 6 distinct wavevectors, on a superlattice that is at least 10 Å across.", "The LO–TO splitting is from Born charges and ε∞ found by perturbation theory in our DFT code with r²SCAN.", "The optical frequencies at Γ are without the shift of the longitudinal modes.", "The sums over the modes are given whether or not the crystal survives to each temperature, and leave out anharmonicity and thermal expansion.", "The sums also lack the part of the 4f electrons that are held in the core.", "An instability between the calculated wavevectors could be missed, as could a weak one to a uniform strain.", "The Debye temperature is that of a Debye spectrum with the same mean frequency, and can lie far from the usual one, which rests on the sound waves.", "The dispersion's lines are in the reciprocal axes of the conventional cell, and run from Γ up to the wave that doubles the primitive cell. A point with * is interpolated, which is least sure for the lowest branches, and can make a real mode imaginary. At ζ = 0 the longitudinal modes have their shift for that direction.", "Wavevectors q are in the reciprocal axes of the conventional cell. After ≡ comes the shortest equivalent one.", "Our tests of these vibrations against measurement had no crystal with a partly filled 4f shell in the core.", "The remaining notes are on the crystal's structure and ground state.", "Ho is calculated as trivalent, with its 4f electrons held in the core, so their moment and levels are left out. Its PAW file is pslibrary's, regenerated with an added f projector that was set by agreement with VASP.", "The gap in r²SCAN is usually too narrow, but the 4f levels that are left out, above all Pr's and Tb's, can really lie inside a wide gap, and make the real one narrower still."], "structure": {"cell": {"a": 8.776, "b": 10.999, "c": 5.372}, "sites": [["Ho", "4a", 0, 0.102, 0], ["Ho", "8b", 0.1929, 0.3949, 0.0484], ["Ga", "4a", 0, 0.3067, 0.5787], ["O", "4a", 0, 0.284, 0.2409], ["O", "4a", 0, 0.4614, 0.7228], ["O", "8b", 0.1585, 0.236, 0.7585], ["O", "8b", 0.1604, 0.0169, 0.2749]], "relaxed_in": "r²SCAN", "starting_structure": "a measured one from the Crystallography Open Database"}, "values": {"has_imaginary_modes": false, "highest_frequency_cm-1": 692, "optical_frequencies_at_gamma_cm-1": [76, 100, 110, 114, 115, 118, 126, 130, 133, 135, 142, 161, 164, 174, 175, 182, 189, 198, 215, 224, 245, 249, 251, 257, 307, 311, 316, 321, 347, 358, 364, 365, 366, 369, 370, 381, 388, 398, 410, 428, 437, 438, 442, 463, 499, 533, 563, 574, 576, 590, 599, 600, 623, 627, 650, 652, 681], "highest_longitudinal_frequency_at_gamma_cm-1": 692, "frequencies_at_zone_boundary_cm-1": {"q = (1/2, 1/2, 0)": [60, 67, 68, 74, 98, 108, 113, 121, 124, 127, 130, 130, 137, 138, 143, 166, 176, 182, 184, 186, 203, 206, 218, 224, 248, 264, 277, 308, 322, 327, 344, 348, 351, 357, 365, 368, 379, 380, 388, 392, 407, 412, 426, 439, 455, 466, 504, 505, 526, 569, 582, 583, 588, 613, 616, 634, 636, 642, 675, 675], "q = (1, 0, 0) ≡ (0, 1, 0)": [63, 71, 73, 88, 99, 101, 102, 111, 112, 127, 130, 136, 150, 152, 160, 169, 178, 181, 181, 189, 192, 195, 200, 215, 246, 255, 255, 296, 296, 333, 338, 338, 349, 360, 380, 381, 388, 389, 390, 404, 405, 413, 422, 433, 459, 461, 496, 515, 516, 571, 579, 601, 609, 614, 615, 620, 632, 636, 661, 690], "q = (0, 0, 1/2)": [67, 67, 78, 78, 90, 90, 104, 104, 118, 118, 129, 129, 144, 144, 170, 170, 186, 186, 191, 191, 202, 202, 231, 231, 259, 259, 299, 299, 303, 303, 325, 325, 356, 356, 373, 373, 379, 379, 413, 413, 430, 430, 452, 452, 461, 461, 525, 525, 530, 530, 570, 570, 578, 578, 599, 599, 665, 665, 676, 676], "q = (1, 0, 1/2)": [78, 78, 93, 93, 101, 101, 115, 115, 116, 116, 135, 135, 157, 157, 162, 162, 174, 174, 180, 180, 202, 202, 219, 219, 255, 255, 292, 292, 312, 312, 345, 345, 355, 355, 378, 378, 381, 381, 421, 421, 425, 425, 449, 449, 456, 456, 511, 511, 539, 539, 565, 565, 599, 599, 605, 605, 650, 650, 672, 672], "q = (1/2, 1/2, 1/2)": [79, 79, 92, 92, 101, 101, 111, 111, 119, 119, 124, 124, 148, 148, 168, 168, 183, 183, 186, 186, 200, 200, 224, 224, 268, 268, 298, 298, 319, 319, 341, 341, 359, 359, 367, 367, 381, 381, 402, 402, 422, 422, 449, 449, 465, 465, 522, 522, 533, 533, 568, 568, 581, 581, 613, 613, 657, 657, 670, 670]}, "dispersion_cm-1": {"(ζ, 0, 0)": {"ζ = 0": [0, 0, 0, 76, 100, 110, 114, 115, 118, 126, 130, 133, 135, 142, 161, 174, 175, 176, 182, 189, 198, 217, 224, 245, 249, 251, 259, 307, 311, 321, 344, 358, 364, 365, 365, 369, 370, 375, 388, 398, 410, 428, 429, 437, 442, 463, 499, 510, 533, 563, 574, 576, 590, 599, 623, 627, 650, 652, 665, 681], "ζ = 1/2*": [46, 47, 86, 95, 97, 98, 102, 114, 123, 126, 131, 133, 138, 146, 160, 164, 175, 177, 179, 185, 193, 211, 221, 227, 243, 267, 270, 305, 316, 338, 339, 347, 353, 358, 363, 375, 377, 382, 386, 402, 409, 410, 419, 434, 456, 469, 497, 512, 528, 573, 576, 581, 590, 606, 628, 628, 637, 641, 673, 679], "ζ = 1": [63, 71, 73, 88, 99, 101, 102, 111, 112, 127, 130, 136, 150, 152, 160, 169, 178, 181, 181, 189, 192, 195, 200, 215, 246, 255, 255, 296, 296, 333, 338, 338, 349, 360, 380, 381, 388, 389, 390, 404, 405, 413, 422, 433, 459, 461, 496, 515, 516, 571, 579, 601, 609, 614, 615, 620, 632, 636, 661, 690]}, "(0, ζ, 0)": {"ζ = 0": [0, 0, 0, 76, 100, 109, 115, 116, 118, 126, 130, 133, 136, 142, 161, 164, 174, 175, 184, 198, 199, 215, 224, 245, 249, 251, 257, 307, 311, 316, 347, 353, 364, 365, 366, 369, 370, 381, 388, 398, 410, 428, 435, 437, 438, 461, 499, 502, 534, 563, 576, 590, 598, 600, 623, 627, 637, 652, 657, 683], "ζ = 1/2*": [38, 42, 76, 82, 96, 104, 107, 115, 115, 125, 129, 132, 137, 146, 164, 166, 177, 178, 184, 190, 202, 204, 213, 226, 249, 256, 260, 300, 307, 322, 343, 345, 353, 358, 374, 376, 379, 384, 391, 404, 410, 414, 419, 440, 457, 461, 500, 507, 521, 571, 576, 591, 606, 606, 622, 624, 630, 649, 658, 687], "ζ = 1": [63, 71, 73, 88, 99, 101, 102, 111, 112, 127, 130, 136, 150, 152, 160, 169, 178, 181, 181, 189, 192, 195, 200, 215, 246, 255, 255, 296, 296, 333, 338, 338, 349, 360, 380, 381, 388, 389, 390, 404, 405, 413, 422, 433, 459, 461, 496, 515, 516, 571, 579, 601, 609, 614, 615, 620, 632, 636, 661, 690]}, "(0, 0, ζ)": {"ζ = 0": [0, 0, 0, 76, 100, 109, 114, 116, 118, 126, 130, 133, 135, 142, 161, 164, 175, 182, 189, 195, 199, 215, 225, 245, 249, 251, 257, 307, 316, 317, 321, 347, 358, 365, 366, 369, 370, 381, 388, 398, 403, 420, 437, 438, 442, 463, 499, 533, 537, 566, 574, 576, 590, 599, 600, 623, 650, 651, 681, 692], "ζ = 1/4*": [38, 42, 77, 92, 93, 103, 105, 106, 119, 119, 121, 130, 135, 143, 152, 172, 182, 185, 193, 205, 206, 206, 228, 233, 254, 259, 266, 305, 311, 316, 320, 349, 350, 364, 369, 370, 373, 380, 396, 411, 413, 436, 439, 440, 447, 466, 501, 527, 533, 565, 566, 575, 584, 589, 598, 613, 656, 657, 678, 687], "ζ = 1/2": [67, 67, 78, 78, 90, 90, 104, 104, 118, 118, 129, 129, 144, 144, 170, 170, 186, 186, 191, 191, 202, 202, 231, 231, 259, 259, 299, 299, 303, 303, 325, 325, 356, 356, 373, 373, 379, 379, 413, 413, 430, 430, 452, 452, 461, 461, 525, 525, 530, 530, 570, 570, 578, 578, 599, 599, 665, 665, 676, 676]}}, "density_of_states": {"bin_width_cm-1": 40, "percent_of_modes": [0, 4, 11, 9, 10, 6, 4, 4, 8, 8, 7, 5, 3, 2, 7, 5, 6, 1]}, "mean_frequency_cm-1": 330, "mean_frequency_by_element_cm-1": {"Ho": 144, "Ga": 254, "O": 436}, "debye_temperature_of_the_mean_frequency_K": 633, "widest_gap_cm-1": 23, "branch_groups": [{"branches": 46, "range_cm-1": [0, 473], "kinetic_energy_percent": {"O": 50, "Ho": 39, "Ga": 11}}, {"branches": 14, "range_cm-1": [496, 692], "kinetic_energy_percent": {"O": 93}}], "zero_point_energy_meV_per_atom": 61.4, "vibrational_free_energy_meV_per_atom": {"50 K": 61, "100 K": 59, "200 K": 49, "298 K": 31, "600 K": -61, "1000 K": -239}, "vibrational_entropy_J_per_K_mol_atoms": {"50 K": 1.5, "100 K": 5.6, "200 K": 14.0, "298 K": 21.2, "600 K": 36.4, "1000 K": 48.6}, "isochoric_heat_capacity_J_per_K_mol_atoms": {"50 K": 3.4, "100 K": 8.6, "200 K": 15.9, "298 K": 19.7, "600 K": 23.4, "1000 K": 24.3}, "isochoric_specific_heat_at_298_K_J_per_g_K": 0.298, "mean_on_site_force_constant_N_per_m": {"Ho": 252, "Ga": 368, "O": 198}, "rms_displacement_along_one_axis_at_298_K_Å": {"Ho": 0.062, "Ga": 0.066, "O": 0.075}, "rms_displacement_along_one_axis_at_0_K_Å": {"Ho": 0.029, "Ga": 0.036, "O": 0.053}, "rms_displacement_by_axis_at_298_K_Å": {"Ho": {"a": 0.062, "b": 0.064, "c": 0.061}, "Ga": {"a": 0.073, "b": 0.066, "c": 0.057}, "O": {"a": 0.077, "b": 0.075, "c": 0.072}}}, "ground_state": {"method": "r²SCAN", "program": "our DFT code", "energy_above_hull_meV_per_atom": 0, "magnetic_order_without_4f_moments": "none"}, "notes_on_the_results": {"notes": ["The zone's boundary is listed only where a wave doubles the cell. The softest mode there has 85% of its kinetic energy on Ho, and moves the atoms mostly along c. Ho moves furthest."]}, "run_times": {"this_property": ["Our DFT code, r²SCAN single point (20 atoms, 64 k-points): 33 s on 4 vCPUs (AMD EPYC).", "Our DFT code, r²SCAN single point, 145 runs: from 9 s (20 atoms, 64 k-points) to 37 s (40 atoms, 32 k-points) on 16 vCPUs (AMD EPYC), summing to 52 min.", "Our DFT code, r²SCAN DFPT permittivity and Born charges with their ground state (20 atoms, 48 k-points, 96-point k-mesh for the field's response in a reduced basis): 2.3 min on 16 vCPUs (AMD EPYC).", "phonopy, phonon spectrum and thermal properties from given force constants (20 atoms): 8 s on 4 vCPUs (Intel Xeon).", "phonopy, phonon density of states from given force constants (20 atoms): 4 s on 4 vCPUs (Intel Xeon).", "phonopy, phonon dispersion from given force constants (20 atoms): 2 s on 4 vCPUs (Intel Xeon).", "Together these used 14 vCPU-hours."]}}